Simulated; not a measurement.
{"formula": "ErOF", "space_group": "R-3m", "property": "refractive index and optical absorption", "method": {"name": "r²SCAN by independent particles, moved to HSE06's gap, without excitons, local fields, phonons or spin–orbit coupling", "program": "our DFT code"}, "notes": ["The 4f electrons of Er are held in the core, so every transition from or to them is missing, and the real crystal can absorb light below these onsets.", "The onsets share the error of HSE06's gap. In our tests on 19 crystals other than halides to which it gave over 6 eV, HSE06 missed the measured gap, mostly an edge of absorption, by 0.65 eV on average, and was usually too narrow.", "Coordinates of k are in the reciprocal axes of the conventional cell.", "The remaining notes are on the crystal's structure and ground state.", "Er is calculated as trivalent, with its 4f electrons held in the core, so their moment and levels are left out. Its PAW file is pslibrary's, regenerated with an added f projector that was set by agreement with VASP.", "The gap in r²SCAN is usually too narrow, but the 4f levels that are left out, above all Pr's and Tb's, can really lie inside a wide gap, and make the real one narrower still."], "values": {"refractive_index_at_long_wavelengths": 1.77, "electronic_permittivity": 3.12, "refractive_index_at_589_nm": 1.78, "refractive_index_at_589_nm_by_polarisation": {"across c": 1.79, "along c": 1.77}, "birefringence_at_long_wavelengths": 0.024, "birefringence_at_589_nm": 0.025, "abbe_number": 65, "onset_of_direct_absorption_at_1_per_μm_eV": 6.88, "onset_above_band_gap_eV": 0.01, "onset_of_direct_absorption_at_10_per_μm_eV": 7.91, "direct_absorption_at_589_nm_per_μm": 0, "efficiency_of_an_ideal_solar_cell_0.5_μm_thick_by_direct_absorption_percent": 0.0}, "structure": {"cell": {"a": 3.745, "c": 18.623}, "sites": [["Er", "6c", 0, 0, 0.2416], ["O", "6c", 0, 0, 0.1212], ["F", "6c", 0, 0, 0.3695]], "relaxed_in": "r²SCAN", "starting_structure": "a calculated one from the Materials Project"}, "ground_state": {"method": "r²SCAN", "program": "our DFT code", "energy_above_hull_meV_per_atom": 0, "magnetic_order_without_4f_moments": "none"}, "notes_on_the_results": {"notes": ["Every transition is moved up by 1.14 eV, which makes the least direct gap 6.87 eV, as in HSE06. That is also its band gap.", "The transition across r²SCAN's least direct gap, at a point near k = (0.34, 0.34, 0), is weak: its Kane energy 2|p|²/m is 0.15 eV, as a mean over polarisations (0.00 across c and 0.46 along c). The first transition at that point whose mean Kane energy is 1 eV or more lies 1.51 eV higher.", "Some polarisation reaches 1 per μm at 6.87 eV, and at 7.51 eV all of them do, a spread of 0.64 eV. By axis, it is first reached at 7.51 eV across c and 6.87 eV along c.", "Up to 14 eV, the mean ε₂, smoothed, has peaks of 4.8 at 9.4 eV, 3.6 at 10.3 eV, 5.9 at 12.1 eV and 5.0 at 12.9 eV."], "on_the_method": {"known_error": "We have no test with 4f electrons held in the core, and in our tests on 54 other crystals with direct gaps over 1.2 eV, it missed the refractive index measured below the gap by 3% on average."}}, "run_times": {"this_property": ["Our DFT code, HSE06 single point with band energies (6 atoms, 64 k-points, bands at 3 k-points): 17 s on 16 vCPUs (AMD EPYC).", "Our DFT code, r²SCAN single point with independent-particle optics, 2 runs (6 atoms, 256 k-points): 6 s (1 k-point for the optics, 23 empty bands) and 2.6 min (29 empty bands) on 4 vCPUs (AMD EPYC).", "Together these used 15 vCPU-minutes."]}}